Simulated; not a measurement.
{"formula": "CmFeC2", "space_group": "Amm2", "property": "magnetic ground state among collinear orders", "method": {"name": "r²SCAN", "program": "dft", "known_error": "On compounds of Ce, Yb and the actinides in our tests, it told rightly whether a magnet has a net moment or is an antiferromagnet in 29 of 41, and gave moments to 30 of 43 that have no magnetic order."}, "notes": ["The moments are spins alone, and a site's is that within a sphere whose radius is about 0.4 of its atom's shortest bond.", "The values with spin–orbit coupling rest on a further run, with no atom moved and the spins started along c. All the others leave it out.", "Nearly all the compounds of Cm from which the hull is built are copies of like elements' compounds, so a missing competing phase is likelier than usual.", "r²SCAN puts the magnetic metals Cr, Fe and Co too low in energy beside many of their compounds, so one that has been made can seem unstable, most of all where that element is among its competing phases.", "Plain r²SCAN's moments in the antiferromagnetic metals that we tested were about right where the measured ones are large, but 1 to 2 μB too high where those are about 2 μB or less. Plain r²SCAN also gives moments, small or large, to many metals that have no magnetic order."], "caution": "Some of these results are doubtful; see the notes after them.", "structure": {"cell": {"a": 3.864, "b": 4.541, "c": 5.949}, "sites": [["Cm", "2a", 0, 0, 0], ["Fe", "2b", 0.5, 0, 0.4058], ["C", "4e", 0.5, 0.1552, 0.7152]], "relaxed_in": "r²SCAN", "starting_structure": "a calculated one, made by putting other elements into a structure from the Materials Project or the Crystallography Open Database, with its cell estimated from like compounds, by learned potentials and a fit to DFT's volumes"}, "values": {"magnetic_order": "antiferromagnetic", "kind_of_order_is_decided_in_this_method": true, "net_moment_μB_per_formula_unit": 0.0, "site_moments_μB": {"Cm": [6.59, -6.59], "Fe": [1.84, -1.84]}, "with_spin_orbit": {"sizes_of_spin_moments_μB": {"Cm": 6.41, "Fe": 1.84}}, "without_it_on_the_same_k_points": {"sizes_of_spin_moments_μB": {"Cm": 6.59, "Fe": 1.84}}, "list_of_orders": [{"order": "spins opposed in half of the Cm–Cm pairs at 3.78 Å and none at 3.80 Å", "energy_meV_per_magnetic_atom": -34}, {"order": "the ground state's order (spins opposed in half of the Cm–Cm pairs at 3.78 Å and all at 3.80 Å)", "energy_meV_per_magnetic_atom": -31}, {"order": "spins opposed in all of the Cm–Cm pairs at 3.78 Å and all at 3.80 Å", "energy_meV_per_magnetic_atom": -28}, {"order": "spins opposed in 3/4 of the Cm–Cm pairs at 3.78 Å and all at 3.80 Å", "energy_meV_per_magnetic_atom": -24}, {"order": "parallel spins", "energy_meV_per_magnetic_atom": 0}]}, "ground_state": {"method": "r²SCAN", "program": "dft", "energy_above_hull_meV_per_atom": 23}, "notes_on_the_results": {"notes": ["By their coarse meshes of k-points, the list's energies can be several meV off.", "Another structure of this formula, one built by analogy with a form of SmCoC₂, in space group Cc, lies 19 meV per atom below the crystal.", "Spins are opposed in half of the Cm–Fe pairs at 3.03 Å and in half at 3.09 Å. The spins form alternating (111) layers, 2.6 Å apart.", "This is the lowest state found from 17 collinear starts. The list's distances and energies, per Cm or Fe atom, are from rougher runs with fewer k-points, on the structure relaxed from parallel spins. With the two compared states relaxed and with the full k-points, this state lies 28 meV per Cm or Fe atom below the state whose large Cm spins are parallel. The order that is lowest in the list ends 7.6 meV per Cm or Fe atom above this one. The list leaves out further states, from −23 up.", "In its magnetic order, a distortion strains the crystal by up to 0.9% and shifts atoms by up to 0.02 Å, which is averaged out in the structure that is given."]}}